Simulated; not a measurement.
{"formula": "Tl3SrZn2F9", "space_group": "P-3m1", "property": "relaxed structure and formation energy", "method": {"name": "r²SCAN", "program": "our DFT code", "known_error": "On oxides and halides in our tests, it missed measured formation enthalpies by 0.07 eV per atom and volumes by 1% on average. Its competing phases and elements may have used any of our builds. Put on one zero, their energies agreed within 0.13 meV per atom in nine of ten, but about one magnetic run in fifty ended in another state."}, "notes": ["A learned potential took the relaxation's first steps, and DFT finished it. No distortion of lower symmetry was looked for, except any that an order of spins or orbitals brings, so the crystal may be unstable against one.", "The values with spin–orbit coupling rest on a further run, with no atom moved. All the others leave it out. In our tests on six compounds, our DFT code and VASP differed by 0.01 eV per atom on average in the coupling's effect on the formation energy.", "The hull is built from a list of measured and predicted phases of these elements, in the same method. Most of those were relaxed by a learned potential and then loosely by DFT, which in a few left the potential's cell as it was.", "Without spin–orbit coupling, which lowers free atoms of Tl, Pb, Bi and Po, the cohesive energy is too high.", "A label such as Tl1 counts that element's sites, in the structure's order.", "Our list of phases has no other structure of this formula, so none was compared.", "Without spin–orbit coupling, the gap in r²SCAN of a halide of Tl or Pb is typically about 10% too narrow.", "With spin–orbit coupling a gap in r²SCAN is usually too narrow, so it needn't be nearer the real one than the gap without."], "values": {"formation_energy_eV_per_atom": -2.635, "energy_above_hull_meV_per_atom": 32, "cohesive_energy_eV_per_atom": 3.89, "band_gap_eV": 4.44, "gap_is_direct": false, "least_direct_gap_eV": 4.51, "density_g_per_cm3": 6.91, "volume_Å3_per_atom": 16.05, "magnetic_order": "none", "formation_energy_with_spin_orbit_eV_per_atom": -2.596, "band_gap_with_spin_orbit_eV": 4.24, "least_direct_gap_with_spin_orbit_eV": 4.31, "dimensions_of_bonding": 3, "is_polar": false, "nearest_neighbours_Å": {"Zn–F": 1.99, "Sr–F": 2.38, "Tl–F": 2.82}, "neighbours": {"Tl1": "12 F (6 at 2.95 and 6 at 3.00 Å) [TlF₁₂ cuboctahedron]", "Tl2": "9 F (3 at 2.82 and 6 at 3.00 Å) [3 more F at 3.59 Å]", "Sr": "6 F at 2.38 Å [SrF₆ octahedron, angles 83 to 97°]", "Zn": "6 F (3 at 1.99 and 3 at 2.11 Å) [ZnF₆ octahedron]", "F1": "2 Zn at 2.11 Å (180° apart) and 4 Tl (2 at 2.82 and 2 at 3.00 Å)", "F2": "1 Zn at 1.99 Å, 1 Sr at 2.38 Å and 3 Tl (1 at 2.95 and 2 at 3.00 Å)"}, "shortest_distances_of_other_pairs_Å": {"Tl–Zn": 3.44, "Tl–Sr": 3.83}, "lowest_mixture_of_other_formulas": [{"formula": "Tl3Zn2F7", "space_group": "I4/mmm", "share_of_atoms": 0.8, "formation_energy_eV_per_atom": -2.274, "structure_is_from": "Alexandria"}, {"formula": "SrF2", "space_group": "Fm-3m", "share_of_atoms": 0.2, "formation_energy_eV_per_atom": -4.24, "structure_is_from": "the Materials Project"}], "energy_above_that_mixture_meV_per_atom": 32}, "structure": {"cell": {"a": 5.996, "c": 7.734}, "sites": [["Tl", "1a", 0, 0, 0], ["Tl", "2d", "1/3", "2/3", 0.2876], ["Sr", "1b", 0, 0, 0.5], ["Zn", "2d", "1/3", "2/3", 0.8432], ["F", "3e", 0.5, 0, 0], ["F", "6i", 0.1746, 0.8254, 0.6996]], "relaxed_in": "r²SCAN", "before_relaxation": {"source": "a calculated one from the Alexandria database", "space_group": "P-3m1", "cell": {"a": 6.122, "c": 7.833}, "sites": [["Tl", "1a", 0, 0, 0], ["Tl", "2d", "1/3", "2/3", 0.2868], ["Sr", "1b", 0, 0, 0.5], ["Zn", "2d", "1/3", "2/3", 0.8403], ["F", "3e", 0.5, 0, 0], ["F", "6i", 0.1741, 0.8259, 0.6972]]}}, "notes_on_the_results": {"notes": ["Through its 12 F, Tl1 shares faces with 6 Tl, 2 Sr and 6 Zn, and corners with 6 Tl. Through its 9 F, Tl2 shares faces with 3 Tl and 4 Zn, edges with 3 Sr, and corners with 9 Tl. Through its 6 F, Sr shares faces with 2 Tl, edges with 6 Tl, and corners with 6 Zn. Through its 6 F, Zn shares faces with 7 Tl, and corners with 3 Sr and 3 Zn (Zn–F–Zn 180°).", "The formation energy is relative to hcp Tl, fcc Sr (ferromagnetic in r²SCAN, unlike the real metal; the moments lower that metal by about 8 meV per Sr atom), hcp Zn and F₂ molecules.", "No moments survive from a start with parallel spins.", "The band gap is indirect, from H to L. The least direct gap lies at L."]}, "run_times": {"relaxation_and_ground_state": ["The learned potential PET-MAD, first guess at the structure, which DFT may not use (15 atoms): 17 s on 4 vCPUs (AMD EPYC).", "Our DFT code, r²SCAN single point, 2 runs (15 atoms, 36 k-points): 9 s and 17 s (spin-polarised) on 4 vCPUs (Intel Xeon).", "Our DFT code, r²SCAN relaxation (15 atoms, 36 k-points, 6 steps): 20 s on 4 vCPUs (Intel Xeon).", "Our DFT code, r²SCAN relaxation (15 atoms, 240 k-points, 2 steps): 10 s on 16 vCPUs (Intel Xeon).", "Our DFT code, r²SCAN single point with band energies, 2 runs (15 atoms, 36 k-points): 13 s (bands at 15 k-points) and 23 s (bands at 40 k-points) on 4 vCPUs (Intel Xeon).", "Our DFT code, r²SCAN+SOC single point with band energies, 2 runs (15 atoms, 36 k-points): 8 s (bands at 10 k-points) and 14 s (with a search for the band edges over many further k-points) on 16 vCPUs (Intel Xeon).", "Together these used 15 vCPU-minutes."]}}